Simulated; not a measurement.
{"formula": "NaCuTe", "space_group": "P4/nmm", "property": "vacancy", "of": {"defect": "Te vacancy", "charge": 0}, "method": {"name": "r²SCAN supercell, relaxed in a fixed cell", "program": "dft", "known_error": "In 25 pure metals the vacancy's energy was 0.3 eV from the measured one on average and up to 1.1 eV off, and five vacancies other than O's in compounds with a gap were 0.2 to 1.1 eV too low; no alloy or metallic compound was checked, and of magnetic compounds only two oxides, whose O vacancies were 0.3 and 0.9 eV too high."}, "notes": ["It is in a supercell of 60 atoms that repeats every 12.1 Å.", "In the compound the chemical potential of Te is at most its element's, and wherever it is lower, the vacancy costs less by as much.", "Only the neutral defect was calculated, though in a crystal with a gap a charged one may cost less.", "The values leave out spin–orbit coupling.", "The remaining notes are on the crystal's structure and ground state.", "A real form can lie above another if it is made at high pressure or temperature. DFT can also misrank two forms, as r²SCAN puts rutile above anatase, and hcp Co above bcc.", "r²SCAN puts Cu's and Ag's filled d levels too high, so such a compound's gap is typically 0.6 to 1.1 eV too narrow, and can close.", "With spin–orbit coupling a gap in r²SCAN is usually too narrow, so it needn't be nearer the real one than the gap without."], "caution": "The crystal's structure or ground state is in some doubt; see the notes after the results.", "structure": {"origin_choice": 2, "cell": {"a": 4.361, "c": 7.106}, "sites": [["Na", "2c", 0.25, 0.25, 0.3261], ["Cu", "2a", 0.75, 0.25, 0], ["Te", "2c", 0.25, 0.25, 0.7781]], "relaxed_in": "r²SCAN", "starting_structure": "a measured one from the Crystallography Open Database"}, "values": {"formation_energy_with_its_atom_put_in_its_element_eV": 2.61, "the_same_with_no_atom_moved_eV": 3.6, "element_as": "trigonal Te (space group P3_121)", "change_of_net_moment_muB": 0.0}, "ground_state": {"method": "r²SCAN", "program": "dft", "energy_above_hull_meV_per_atom": 34, "magnetic_order": "none"}, "notes_on_the_results": {"notes": ["Relaxing moves the nearest atoms: 4 Cu by 0.38 Å inwards; 5 Na by between 0.15 Å inwards and 0.40 Å outwards. The distances that shorten by 0.4 Å or more, to under 3.6 Å, are 4 Cu–Cu from 3.08 to 2.42 Å, 8 Cu–Cu from 3.08 to 2.66 Å, 1 Na–Te from 3.89 to 3.34 Å, 4 Na–Te from 3.89 to 3.46 Å and 2 Cu–Cu from 4.36 to 3.42 Å.", "The crystal's gap in r²SCAN is 1.23 eV, and the vacancy leaves no level deep in it, and no free electrons or holes. Its filled levels lie in the valence band or near it, so any electrons that it frees lie that low, which doesn't rule out a deep donor.", "The vacancy is set against the supercell relaxed without it, which lies 0.12 eV under the undistorted crystal. A learned potential (PET-OMat) gave DFT its first guess. It finds the crystal itself ready to distort, as DFT does, so it didn't look for other minima, and one may be lower. From the undistorted crystal, DFT reached the same energy.", "The remaining notes are on the crystal's structure and ground state.", "Another structure of this formula, one built by analogy with a form of KCuTe, in space group P6_3/mmc, lies 16 meV per atom below the crystal."]}, "run_times": {"this_property": ["The learned potential PET-OMat, relaxations of a supercell with a vacancy (59 atoms, 1 defect position): 42 s on 16 vCPUs (Intel Xeon).", "r²SCAN relaxation in a fixed cell, 3 runs (4 k-points): from 26 s (59 atoms, 8 steps) to 37 s (59 atoms, 10 steps) on 16 vCPUs (AMD EPYC), summing to 90 s.", "r²SCAN single point, 6 runs: from 19 s (59 atoms, 16 k-points) to 33 s (59 atoms, 4 k-points, spin-polarised) on 16 vCPUs, summing to 2.8 min.", "r²SCAN single point, 3 runs: from 6 s (6 atoms, 40 k-points) to 40 s (59 atoms, 4 k-points) on 4 vCPUs, summing to 56 s.", "Together these used 83 vCPU-minutes.", "Its runs, timed or not, include those on the perfect crystal, but not any shared ones behind its element's energy."]}}